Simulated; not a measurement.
{"formula": "Zr4PSe5", "space_group": "C2/m", "property": "vacancy", "of": {"defect": "Zr vacancy", "site": ["Zr", "4i", 0.4993, 0, 0.7658], "charge": 0}, "method": {"name": "r²SCAN supercell, relaxed in a fixed cell", "program": "dft", "known_error": "In 25 pure metals the vacancy's energy was 0.3 eV from the measured one on average and up to 1.1 eV off; no alloy or metallic compound was checked, and of magnetic compounds only two oxides, whose O vacancies were 0.3 and 0.9 eV too high."}, "notes": ["It is in a supercell of 60 atoms that repeats every 11.3 Å.", "In the compound the chemical potential of Zr is at most its element's, and wherever it is lower, the vacancy costs less by as much.", "An element's sites are numbered in the order in which the structure lists them."], "values": {"formation_energy_with_its_atom_put_in_its_element_eV": 3.2, "the_same_with_no_atom_moved_eV": 3.74, "element_as": "ω-Zr (space group P6/mmm, lower in r²SCAN than its usual form)", "change_of_net_moment_muB": 0.0}, "structure": {"cell": {"a": 16.545, "b": 3.764, "c": 7.622, "beta": 102.28}, "sites": [["Zr", "4i", 0.1591, 0, 0.0794], ["Zr", "4i", 0.4993, 0, 0.7658], ["P", "2a", 0, 0, 0], ["Se", "2c", 0, 0, 0.5], ["Se", "4i", 0.3301, 0, 0.177], ["Se", "4i", 0.3341, 0, 0.6689]], "relaxed_in": "r²SCAN", "starting_structure": "a calculated one from the Alexandria database"}, "ground_state": {"method": "r²SCAN", "program": "dft", "energy_above_hull_meV_per_atom": 32, "magnetic_order": "none"}, "notes_on_the_results": {"notes": ["Of the sites that DFT relaxed, the cheapest is Zr2.", "Relaxing moves the nearest atoms: 2 P by 0.02 Å inwards; 4 Se by under 0.01 Å on average.", "A learned potential (PET-OMat) gave DFT its first guesses, and found no other low minimum by pushing the atoms around this vacancy. Also relaxed: Zr1, 0.89 eV higher (its largest move is Zr's 0.14 Å). That comparison is only on the relaxation's coarser k-points."]}, "run_times": {"this_property": ["The learned potential PET-OMat, relaxations of a supercell with a vacancy (59 atoms, 2 defect positions): 34 s on 16 vCPUs (Intel Xeon).", "r²SCAN relaxation in a fixed cell, 3 runs (16 k-points): from 49 s (59 atoms, 6 steps) to 55 s (60 atoms, 8 steps) on 16 vCPUs (AMD EPYC), summing to 2.6 min.", "r²SCAN single point, 8 runs: from 23 s (59 atoms, 16 k-points) to 1.9 min (59 atoms, 100 k-points) on 16 vCPUs, summing to 7.2 min.", "r²SCAN single point (10 atoms, 96 k-points): 10 s on 4 vCPUs (AMD EPYC).", "Together these used 2.8 vCPU-hours.", "Its runs, timed or not, include those on the perfect crystal, but not any shared ones behind its element's energy."]}}